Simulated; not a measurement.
{"formula": "Ag2SnF6", "space_group": "P2_1/c", "property": "elastic stiffness", "method": {"name": "r²SCAN, from the stresses under strains of about 1% with the atoms relaxed, at 0 K", "program": "dft", "known_error": "In our tests of r²SCAN on semiconductors and insulators without moments, the bulk modulus was typically 6% from the measured one (167 crystals), and the shear modulus 4%, mostly too high (57)."}, "notes": ["The constants are the independent ones, in Voigt's notation, with x along a and y in the plane of a and b.", "The first three moduli are a polycrystal's, as Hill's means of Reuss's and Voigt's bounds, and they give the sound speeds and the Debye temperature. The hydrostatic bulk modulus is a single crystal's, in the limit of zero pressure. The minimum conductivity is Cahill's estimate of what vibrations alone would carry in the same solid fully disordered, at high temperature, and isn't the crystal's.", "An elastically stable crystal can still have unstable vibrations.", "The values leave out spin–orbit coupling.", "The remaining notes are on the crystal's structure and ground state.", "r²SCAN puts Cu's and Ag's filled d levels too high, so such a compound's gap is typically 1 to 2 eV too narrow, and can close."], "caution": "The crystal's structure or ground state is in some doubt; see the notes after the results.", "structure": {"cell": {"a": 5.935, "b": 5.987, "c": 9.616, "beta": 119.24}, "sites": [["Ag", "4e", 0.3228, 0.0716, 0.7737], ["Sn", "2a", 0, 0, 0], ["F", "4e", 0.0395, 0.0977, 0.2067], ["F", "4e", 0.2439, 0.7502, 0.1053], ["F", "4e", 0.3043, 0.1836, 0.0414]], "relaxed_in": "r²SCAN", "starting_structure": "a calculated one from the Open Quantum Materials Database"}, "values": {"bulk_modulus_GPa": 18.7, "shear_modulus_GPa": 5.6, "young_modulus_GPa": 15.2, "poisson_ratio": 0.36, "elastically_stable": true, "elastic_constants_GPa": {"C11": 28.3, "C12": 20.2, "C13": 14.8, "C22": 26.0, "C23": 16.7, "C33": 20.8, "C44": 8.0, "C55": 7.9, "C66": 6.7, "C15": 4.8, "C25": 3.4, "C35": 2.2, "C46": 0.2}, "density_g_per_cm3": 5.0, "hydrostatic_bulk_modulus_GPa": 17.6, "bulk_modulus_bounds_GPa": [17.6, 19.8], "shear_modulus_bounds_GPa": [5.1, 6.1], "universal_anisotropy_index": 1.1, "bulk_over_shear_modulus": 3.36, "young_moduli_along_x_y_z_GPa": [11.7, 8.7, 9.8], "linear_compressibilities_along_x_y_z_per_TPa": [16.8, 7.45, 32.5], "longitudinal_sound_speed_km_per_s": 2.29, "transverse_sound_speed_km_per_s": 1.06, "mean_sound_speed_km_per_s": 1.19, "debye_temperature_K": 139, "minimum_lattice_thermal_conductivity_W_per_m_K": 0.38}, "ground_state": {"method": "r²SCAN", "program": "dft", "energy_above_hull_meV_per_atom": 23, "magnetic_order": "none"}, "notes_on_the_results": {"notes": ["The remaining notes are on the crystal's structure and ground state.", "The crystal's relaxation moved far from the starting structure.", "The crystal lies 23 meV per atom above another structure of this formula, one from our own calculations in space group C2/m."]}, "run_times": {"this_property": ["r²SCAN relaxation in a fixed cell for the elastic constants, 9 runs (18 atoms, 60 k-points): from 8 s to 52 s (both of those: 5 steps) on 16 vCPUs, summing to 3.2 min."]}}